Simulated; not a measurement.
{"formula": "La2ScMg3", "space_group": "P4/mmm", "property": "magnetic ground state among collinear orders", "method": {"name": "r²SCAN", "program": "dft", "known_error": "On metals with no moment on V to Ni or in an f shell in our tests, it told rightly whether a magnet has a net moment or is an antiferromagnet in 4 of 7, gave moments to 7 of 18 that have no magnetic order, and made weak magnets' moments several times too large. Its competing phases and elements may have used any of our builds. Put on one zero, their energies agreed within 0.13 meV per atom in nine of ten, but about one magnetic run in fifty ended in another state."}, "notes": ["The moments are spins alone, and a site's is that within a sphere whose radius is about 0.4 of its atom's shortest bond."], "caution": "Some of these results are doubtful; see the notes after them.", "values": {"magnetic_order": "antiferromagnetic", "kind_of_order_is_decided_in_this_method": false, "net_moment_μB_per_formula_unit": 0.0, "site_moments_μB": {"La": [0.13, -0.13], "Sc": [0.15, -0.15]}, "list_of_orders": [{"order": "the ground state's order (spins opposed in all of the Sc–Sc pairs at 12.73 Å)", "energy_meV_per_magnetic_atom": -0.5}, {"order": "parallel spins on Sc with La opposed", "energy_meV_per_magnetic_atom": 0}, {"order": "no moments", "energy_meV_per_magnetic_atom": 0.8}]}, "structure": {"cell": {"a": 3.671, "c": 12.726}, "sites": [["La", "2g", 0, 0, 0.3166], ["Sc", "1a", 0, 0, 0], ["Mg", "1d", 0.5, 0.5, 0.5], ["Mg", "2h", 0.5, 0.5, 0.1357]], "relaxed_in": "r²SCAN", "starting_structure": "a calculated one from the Alexandria database"}, "ground_state": {"method": "r²SCAN", "program": "dft", "energy_above_hull_meV_per_atom": 45}, "notes_on_the_results": {"notes": ["By their coarse meshes of k-points, the list's energies can be several meV off.", "The magnetic order is undecided, since the lowest states are too close to rank with confidence. The values are for one of them. Spins are parallel out to 3.67 Å, and opposed in all of the La–Sc pairs at 4.03 Å and in all of the La–La pairs at 4.67 Å. The spins form alternating (001) layers, 4.0 to 4.7 Å apart. DFT often gives a metal weak moments that the real one lacks, so this one's may not be real.", "This is the lowest state found from seven collinear starts. The list's distances and energies, per La or Sc atom, are from rougher runs with fewer k-points, on the structure relaxed from parallel spins. With the full k-points, and relaxed only where that promised a gain, this state lies 0.7 meV per La or Sc atom below the state with weak moments. Relaxing this order promised next to no gain, so its structure is the one to which the parallel start relaxed."]}}